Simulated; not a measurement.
{"formula": "Rb2CuFeSe4", "space_group": "Fddd", "property": "orbital make-up of the electronic states", "method": {"name": "r²SCAN+rVV10, with Löwdin's projections of the states", "program": "our DFT code", "known_error": "In our tests on 61 crystals, our DFT code and VASP agreed within 0.05 eV on a centre and 1 point on a share nine times in ten, but another choice of orbitals often changes a share by 10 to 60% of itself, and typically moves a centre by 0.1 eV, or by 0.3 for an early metal's d and 0.7 for a metal's p."}, "notes": ["Our DFT code projects the states on free atoms' orbitals, made orthogonal by Löwdin's method, and our own script averages over energy, so counts and shares are approximate.", "A shell's centre is the mean energy of the middle 80% of its filled states, over all its element's atoms, and its marks are the means around their 10% and 90% points. Its count includes its share of the bonds, so a formally empty shell has one too.", "Energies are from the Fermi level, and states are counted down to −12 eV, or −17 for Rb 4p and Se 4p. A shell may have gaps between its marks, so its centre is a mean and needn't be a level. Weight in a distant band can pull a mark far out, and the centre too.", "Densities of states are of both spins, and are converged to about 5%, except beside narrow peaks and in dips. Those at the Fermi level are averaged over about 0.1 eV, so beside a steep edge they take in its tail.", "The empty d shell of Rb isn't projected on, though those of Ca, Sr and Ba are. So the other atoms' figures take in part of that weight, and can read up to about a fifth higher than they would beside one of those three.", "The rest of the states lies in shells that aren't named, such as most elements' outer s, or in no orbital, as between the atoms. Most metals' empty p shells aren't projected on, so their neighbours' counts and shares take in part of that weight.", "These states are calculated without spin–orbit coupling, which would split Rb 4p and Se 4p.", "The remaining notes are on the crystal's structure and ground state.", "Without a U, r²SCAN+rVV10 can turn an insulating sulfide or selenide with moments into a metal, as r²SCAN did GaV₄S₈ in our tests, though most such metals had no gap in HSE06 either.", "r²SCAN+rVV10 can give a metal moments that are too large, or that the real one lacks, and can choose the wrong order."], "values": {"filled_shells": {"Rb 4p": {"electrons_per_atom": 6.0, "centre_eV": -10.73, "lower_mark_eV": -10.8, "upper_mark_eV": -10.6}, "Cu 3d": {"electrons_per_atom": 9.6, "centre_eV": -2.68, "lower_mark_eV": -3.7, "upper_mark_eV": -1.0}, "Fe 3d": {"electrons_per_atom": 6.4, "centre_eV": -3.63, "lower_mark_eV": -4.8, "upper_mark_eV": -1.4}, "Se 4p": {"electrons_per_atom": 4.8, "centre_eV": -2.41, "lower_mark_eV": -4.4, "upper_mark_eV": -0.6}}, "states_at_the_fermi_level_per_eV_per_atom": 0.23, "mean_states_per_eV_per_atom_in_ranges_from_the_fermi_level": {"−1.5 to 0 eV": 0.73, "−0.3 to 0 eV": 0.44, "0 to 0.3 eV": 0.31, "0 to 1.5 eV": 0.47}, "shares_at_the_fermi_level_percent": {"Se 4p": 71, "Cu 3d": 13, "Fe 3d": 10, "the rest": 5}, "states_at_the_fermi_level_per_eV_per_atom_of_its_element": {"Cu 3d": 0.25, "Fe 3d": 0.19, "Se 4p": 0.33}}, "structure": {"origin_choice": 2, "cell": {"a": 5.694, "b": 13.43, "c": 22.968}, "sites": [["Rb", "16g", 0.125, 0.125, 0.4415], ["Cu", "8a", 0.125, 0.125, 0.125], ["Fe", "8b", 0.125, 0.125, 0.625], ["Se", "32h", 0.1149, 0.2785, 0.9336]], "relaxed_in": "r²SCAN+rVV10", "starting_structure": "a calculated one from the Alexandria database"}, "ground_state": {"method": "r²SCAN+rVV10", "program": "our DFT code", "energy_above_hull_meV_per_atom": 71, "magnetic_order": "ferromagnetic"}, "notes_on_the_results": {"notes": ["Within 1.5 eV of the Fermi level the density of states, per eV and atom and averaged over about 0.1 eV, is highest (1.06) at −0.90 eV. It stays above half of that from −1.28 to −0.23 eV. Within 1.5 eV of the Fermi level it is lowest (0.070) at +0.85 eV."]}, "run_times": {"this_property": ["Our DFT code, r²SCAN+rVV10 single point with density of states (16 atoms, 7×7×7 k-mesh, 13×13×13 k-mesh for the density of states, spin-polarised): 11 min on 16 vCPUs (Intel Xeon)."]}}